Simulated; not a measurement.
{"formula": "In3O3N", "space_group": "R-3m", "property": "band gap", "method": {"name": "HSE06, without phonons or spin–orbit coupling, but for the values that name the coupling", "program": "dft", "known_error": "In our tests on 31 oxides and halides of Zn, Cd, Ga, In, Ge, Sn or Sb, HSE06's gap was nearly always narrower than the measured one, by 0.55 eV on average."}, "caution": "The crystal's structure or ground state is in some doubt; see the notes after the results.", "values": {"band_gap_eV": 1.34, "gap_type": "direct", "valence_top_at": "Γ", "conduction_bottom_at": "Γ", "least_direct_gap_eV": 1.34, "band_gap_with_spin_orbit_eV": 1.34}, "structure": {"cell": {"a": 6.438, "c": 16.04}, "sites": [["In", "3a", 0, 0, 0], ["In", "6c", 0, 0, 0.3642], ["In", "9d", 0.5, 0, 0.5], ["O", "18h", 0.1578, 0.8422, 0.0815], ["N", "6c", 0, 0, 0.2333]], "relaxed_in": "r²SCAN", "starting_structure": "a calculated one from the Materials Project"}, "ground_state": {"method": "r²SCAN", "program": "dft", "energy_above_hull_meV_per_atom": 42, "band_gap_eV": 0.55, "magnetic_order": "none"}, "notes_on_the_results": {"notes": ["Spin–orbit coupling doesn't change the gap in r²SCAN on this structure, and so is taken not to change HSE06's.", "The remaining notes are on the crystal's structure and ground state.", "Learned potentials relaxed some other structures of this formula and put them higher, and DFT didn't calculate them, so one may still be lower."]}, "run_times": {"this_property": ["HSE06 single point with band energies (14 atoms, 108 k-points, bands at 2 k-points): 33 s on 16 vCPUs (AMD EPYC).", "r²SCAN+SOC single point with band energies (14 atoms, 108 k-points, with a search for the band edges over many further k-points): 12 s on 16 vCPUs (AMD EPYC).", "Together these used 12 vCPU-minutes.", "Of these, the runs added for a study of the band edges with spin–orbit coupling (methods run: r²SCAN+SOC) used 3.2 vCPU-minutes.", "A calculation may also rest on runs that weren't added for it."]}}